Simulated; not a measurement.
{"formula": "LiBr", "space_group": "Fm-3m", "property": "the optical frequencies, with the atoms that move in each", "method": {"name": "lattice dynamics at Γ, starting from the crystal as relaxed in r²SCANh", "program": "our DFT code", "run_in": "r²SCANh", "as_run": ["Our DFT code calculated the vibrations at Γ by perturbation theory in r²SCANh, for the relaxed crystal."], "in_general": "The harmonic frequencies at the zone centre of the primitive cell are calculated in the ground state's own method and magnetic order, for a metal or an insulator. They leave out the longitudinal shift, anharmonicity and the rest of the zone, so they can't show that a crystal is stable. Against 15 or more crystals' measurements, r²SCAN's and HSE06's highest frequency was typically 2 or 3% off, more if soft. Our DFT code gives the force constants, or VASP the forces on displaced atoms, from which our own scripts take them. The scripts impose the crystal's symmetry and the acoustic sum rule, and find the modes."}, "notes": ["Our DFT code calculated the vibrations at Γ by perturbation theory in r²SCANh, for the relaxed crystal."], "values": {"lowest_optical_vibration_at_Γ_in_cm⁻¹": 156, "highest_vibration_at_Γ_without_the_longitudinal_shift_in_cm⁻¹": 156}, "structure": {"cell": {"a": 5.481}, "sites": [["Li", "4a", 0, 0, 0], ["Br", "4b", 0.5, 0.5, 0.5]], "relaxed_in": "r²SCANh", "starting_structure": "a measured one from the Crystallography Open Database"}, "notes_on_the_results": {"notes": ["Optical vibrations at Γ in cm⁻¹: 156 (×3). Its kinetic energy is 92% Li. In a polar crystal these are the transverse frequencies.", "Each element's frequency in cm⁻¹, if one of its atoms moved in every primitive cell, all in step, with the other atoms held, as a root mean square over sites and directions: Li 150 and Br 44. That leaves out the forces between an atom and its own copies, the nearest 3.9 Å away, so an atom that moved alone could be far faster. The root mean square of all the frequencies at Γ, with the three acoustic ones as zero, is 110 cm⁻¹."]}, "run_times": {"this_calculation": ["Our DFT code, r²SCANh DFPT Γ-point phonons with their ground state (2 atoms, 6×6×6 k-mesh): 40 s on 16 vCPUs (Intel Xeon)."]}}